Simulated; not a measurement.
{"formula": "Sc4Rh3Pd", "space_group": "R-3m", "property": "orbital make-up of the electronic states", "method": {"name": "r²SCAN, with Löwdin's projections of the states", "program": "our DFT code", "known_error": "In our tests on 61 crystals, our DFT code and VASP agreed within 0.05 eV on a centre and 1 point on a share nine times in ten, but another choice of orbitals often changes a share by 10 to 60% of itself, and typically moves a centre by 0.1 eV, or by 0.3 for an early metal's d and 0.7 for a metal's p."}, "notes": ["Our DFT code projects the states on free atoms' orbitals, made orthogonal by Löwdin's method, and our own script averages over energy, so counts and shares are approximate.", "A shell's centre is the mean energy of the middle 80% of its filled states, over all its element's atoms, and its marks are the means around their 10% and 90% points. Its count includes its share of the bonds, so a formally empty shell has one too.", "Energies are from the Fermi level, and states are counted down to −12 eV, or −17 for Sc 3d. A shell may have gaps between its marks, so its centre is a mean and needn't be a level. Weight in a distant band can pull a mark far out, and the centre too.", "Densities of states are of both spins, and are converged to about 5%, except beside narrow peaks and in dips. Those at the Fermi level are averaged over about 0.1 eV, so beside a steep edge they take in its tail.", "The rest of the states lies in shells that aren't named, such as most elements' outer s, or in no orbital, as between the atoms. Most metals' empty p shells aren't projected on, so their neighbours' counts and shares take in part of that weight.", "The d shell of Sc is wide enough to take in part of the neighbours' states, so its weight in the filled states and at the Fermi level can be too high."], "values": {"filled_shells": {"Sc 3d": {"electrons_per_atom": 1.8, "centre_eV": -2.7, "lower_mark_eV": -4.4, "upper_mark_eV": -0.6}, "Rh 4d": {"electrons_per_atom": 8.4, "centre_eV": -2.91, "lower_mark_eV": -4.1, "upper_mark_eV": -1.8}, "Pd 4d": {"electrons_per_atom": 9.3, "centre_eV": -3.95, "lower_mark_eV": -4.6, "upper_mark_eV": -2.5}}, "states_at_the_fermi_level_per_eV_per_atom": 0.56, "mean_states_per_eV_per_atom_in_ranges_from_the_fermi_level": {"−1.5 to 0 eV": 0.39, "−0.3 to 0 eV": 0.44, "0 to 0.3 eV": 0.59, "0 to 1.5 eV": 0.88}, "shares_at_the_fermi_level_percent": {"Sc 3d": 40, "Rh 4d": 28, "Pd 4d": 8, "the rest": 24}, "states_at_the_fermi_level_per_eV_per_atom_of_its_element": {"Sc 3d": 0.44, "Rh 4d": 0.41, "Pd 4d": 0.38}}, "structure": {"cell": {"a": 4.571, "c": 22.367}, "sites": [["Sc", "6c", 0, 0, 0.1235], ["Sc", "6c", 0, 0, 0.3736], ["Rh", "3a", 0, 0, 0], ["Rh", "6c", 0, 0, 0.25], ["Pd", "3b", 0, 0, 0.5]], "relaxed_in": "r²SCAN", "starting_structure": "a calculated one from the Alexandria database"}, "ground_state": {"method": "r²SCAN", "program": "our DFT code", "energy_above_hull_meV_per_atom": 16, "magnetic_order": "none"}, "notes_on_the_results": {"notes": ["Within 1.5 eV of the Fermi level the density of states, per eV and atom and averaged over about 0.1 eV, is highest (1.58) at the upper end of that range. Within 1.5 eV of the Fermi level it is lowest (0.28) at −0.50 eV.", "The remaining notes are on the crystal's structure and ground state.", "Another structure of this formula, one built by analogy with a form of Sc₄NiRh₃, in space group P4/mmm, lies 8 meV per atom below the crystal."]}, "run_times": {"this_property": ["Our DFT code, r²SCAN single point with density of states (8 atoms, 9×9×9 k-mesh, 17×17×17 k-mesh for the density of states): 24 s on 16 vCPUs (AMD EPYC)."]}}